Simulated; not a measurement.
{"formula": "Ba2YO3F", "space_group": "P4/nmm", "property": "Seebeck coefficient against doping and temperature", "of": {"carriers": "electrons"}, "method": {"name": "Boltzmann equation at a constant relaxation time, on r²SCAN's bands with spin–orbit coupling", "program": "The DFT code and BoltzTraP2 26.3.1", "known_error": "In our only tests with gaps over 1 eV in r²SCAN, on three oxides and TiCoSb, whose gaps reach 2.2 eV, it fell short of all 14 measured coefficients, typically by a third. Our checks add no k-points between the lines that a note describes, so a value can occasionally be off by several times what they show, above all where many bands cross near an edge, as in a supercell."}, "notes": ["Each mass is that of one parabolic band with as many electrons and the same conductivity or Seebeck coefficient.", "While one sign of carrier conducts, the coefficient depends on how the relaxation time changes with energy, and not on its length. The second set of values has scattering in proportion to the density of states, which in doped crystals missed measurements by more, nearly always falling short, and sometimes had the wrong sign.", "The highest power factor is sought among the dopings of 10¹⁷ to 10²¹ per cm³ that give the coefficient the carriers' own sign, and leave the Fermi level within 0.5 eV of the gap.", "Doping only moves the Fermi level in the static crystal's bands, which is crude at 10²¹ per cm³. Phonon drag and polarons are left out, and whether the crystal can be so doped or so heated isn't calculated.", "The remaining notes are on the crystal's structure and ground state.", "The gap in r²SCAN is typically 20 to 30% too narrow, by our tests."], "caution": "Some of these results are doubtful; see the notes after them.", "structure": {"origin_choice": 2, "cell": {"a": 4.367, "c": 13.661}, "sites": [["Ba", "2c", 0.25, 0.25, 0.1017], ["Ba", "2c", 0.25, 0.25, 0.38], ["Y", "2c", 0.25, 0.25, 0.7595], ["O", "2c", 0.25, 0.25, 0.919], ["O", "4f", 0.75, 0.25, 0.2642], ["F", "2c", 0.25, 0.25, 0.5746]], "relaxed_in": "r²SCAN", "starting_structure": "a calculated one, made by putting other elements into a structure from the Materials Project or the Crystallography Open Database and relaxing it with the learned potential PET-OMat"}, "values": {"net_doping_per_cm3": [1e+18, 1e+19, 1e+20, 1e+21], "seebeck_coefficient_microvolt_per_K": {"300 K": [-472, -277, -101, null], "600 K": [-547, -350, -157, null], "900 K": [-588, -390, -195, null]}, "seebeck_coefficient_with_scattering_by_density_of_states_microvolt_per_K": {"300 K": [-431, -240, -92, null], "600 K": [-526, -330, -147, null], "900 K": [-570, -372, -180, null]}, "seebeck_coefficient_by_axis_microvolt_per_K": {"a": {"300 K": [-477, -282, -103, null], "600 K": [-550, -353, -159, null], "900 K": [-590, -392, -196, null]}, "c": {"300 K": [-409, -211, -23, null], "600 K": [-465, -266, -69, null], "900 K": [-515, -317, -135, null]}}, "conductivity_over_relaxation_time_1e18_per_ohm_m_s": {"300 K": [0.037, 0.37, 3.5, null], "600 K": [0.035, 0.35, 3.4, null], "900 K": [0.034, 0.34, 3.3, null]}, "conductivity_over_relaxation_time_by_axis_1e18_per_ohm_m_s": {"a": {"300 K": [0.052, 0.51, 5.1, null], "600 K": [0.05, 0.5, 5.0, null], "900 K": [0.05, 0.49, 4.9, null]}, "c": {"300 K": [0.0078, 0.071, 0.32, null], "600 K": [0.0041, 0.039, 0.23, null], "900 K": [0.0027, 0.026, 0.19, null]}}, "fermi_level_above_the_conduction_band_bottom_eV": {"300 K": [-0.08, -0.01, 0.08, null], "600 K": [-0.21, -0.09, 0.06, null], "900 K": [-0.35, -0.17, 0.03, null]}, "conductivity_mass_in_electron_masses": {"300 K": [0.76, 0.77, 0.81, null], "600 K": [0.81, 0.81, 0.83, null], "900 K": [0.83, 0.83, 0.85, null]}, "seebeck_mass_in_electron_masses": {"300 K": [0.85, 0.85, 0.78, null], "600 K": [0.76, 0.75, 0.7, null], "900 K": [0.69, 0.69, 0.66, null]}, "highest_power_factor_over_relaxation_time_1e10_W_per_m_K2_s": {"300 K": 4.0, "600 K": 8.4, "900 K": 13}, "doping_at_that_power_factor_per_cm3": {"300 K": 5e+19, "600 K": 9e+19, "900 K": 2e+20}, "seebeck_coefficient_at_that_power_factor_microvolt_per_K": {"300 K": -153, "600 K": -164, "900 K": -161}, "gap_of_these_bands_eV": 3.83}, "ground_state": {"method": "r²SCAN", "program": "dft", "energy_above_hull_meV_per_atom": 7, "magnetic_order": "none"}, "notes_on_the_results": {"notes": ["The bands have a gap of 3.83 eV, against a gap of 3.88 eV without spin–orbit coupling.", "The sums count the calculated bands' states within 1.2 eV of the band edges, with BoltzTraP2's limit on the Fermi function's argument (fd._FD_XMAX) set to 60. For the second set, our script finds the mean squared velocity at each energy in bins of 0.005 meV, on up to eight randomly shifted k-meshes.", "BoltzTraP2 interpolated the bands from 270 k-points that symmetry leaves distinct, and misses further points near the edges by about 1 meV. The crystal's lattice planes lie up to 13.7 Å apart, so each k-point near a band edge was put on a line of 16 across the zone, at right angles to those planes. As a check, the sums were repeated with lines of half as many, and with a Fourier series that is smoother from one line to the next, each time with other random shifts. That changes the given tables of Seebeck coefficients and conductivities by 1% or less, with a coefficient's size taken as at least 86 μV/K and at most 500.", "A null Seebeck coefficient at one doping is where the Fermi level would lie over 0.5 eV beyond the gap, which wasn't calculated.", "The values without an axis are for grains of all orientations side by side. It can conduct under 5% as well along c as it does at best, so the coefficient there is of little use."]}, "run_times": {"this_property": ["r²SCAN+SOC single point with band energies, 3 runs (14 atoms, 32 k-points): from 10 s (bands at 28 k-points) to 15 s (bands at 40 k-points) on 16 vCPUs (AMD EPYC), summing to 40 s.", "r²SCAN+SOC single point with band energies (14 atoms, 32 k-points, bands at 202 k-points): 57 s on 16 vCPUs (AMD EPYC).", "BoltzTraP2, band interpolation and Boltzmann transport, 3 runs (14 atoms, 16 bands): from 31 s to 33 s (both of those: 270 irreducible k-points) on 4 vCPUs (AMD EPYC), summing to 96 s.", "Together these used 32 vCPU-minutes."]}}